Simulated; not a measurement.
{"formula": "Ti4SiAsN2", "space_group": "P-6m2", "property": "optical response and colour of a metal", "method": {"name": "r²SCAN", "program": "dft", "known_error": "In our tests on 21 metals, its reflectance near 633 nm missed the measured one by 4 percentage points in the median, but by 19 to 28 in copper, TiN and AuAl₂, and in an earlier test by 38 in VN."}, "notes": ["The spectrum is that of independent particles, without local fields or spin–orbit coupling. The free electrons' damping isn't calculated, but taken as 0.1 eV. The transitions between bands are smeared by 0.1 eV, and their lifetimes, which would smooth peaks and dips, are left out.", "A reflectance is a flat surface's at normal incidence, and the colour is that of its mirror reflection in daylight. They and ε are means over polarisations. The film is free-standing and has that mean ε, and the sunlight is AM1.5G. The sphere is far smaller than the wavelength, and a value for a range is a mean over photon energy. The dip is the lowest clear local minimum from 390 to 750 nm, and its place is only rough.", "The lowest plasmon is taken as the first energy at which ε₁ rises through zero with an ε₂ under 2, or under 5 if that zero is sharp. The strongest peak of energy loss can lie far higher. Over 8 eV ε₁ often grazes zero, so the plasmon can be many eV wide, and another zero could have counted. Its energy hasn't been tested against measurement."], "values": {"unscreened_plasma_energy_of_free_electrons_eV": 4.04, "least_unscreened_plasma_energy_over_polarisations_eV": 2.91, "polarisation_of_plasmon_and_onset": "across c", "lowest_plasmon_eV": 16.53, "interband_onset_eV": null, "reflectance_percent": {"450 nm": 54, "550 nm": 57, "633 nm": 58, "650 nm": 57}, "permittivity_at_633_nm": {"ε1": 1.5, "ε2": 28}, "dip_in_reflectance": {"wavelength_nm": 720, "reflectance_percent": 53}, "interband_ε2": {"0.5 eV": 61, "0.75 eV": 45, "1 eV": 37, "1.25 eV": 35, "1.5 eV": 24, "2 eV": 28, "3 eV": 13, "5 eV": 9.1}, "colour_CIELAB": {"L*": 81, "a*": 1, "b*": 3, "C*": 4}, "sunlight_absorbed_by_an_opaque_piece_percent": 40, "daylight_through_a_10_nm_film_percent": 20, "width_of_hyperbolic_range_eV": 0.0, "absorption_of_a_small_sphere_in_water_um2_per_um3": {"400 to 700 nm": 15, "700 to 1350 nm": 5.0}, "mean_interband_ε2_from_800_to_2500_nm": 39}, "structure": {"cell": {"a": 3.092, "c": 12.167}, "sites": [["Ti", "2g", 0, 0, 0.3468], ["Ti", "2h", "1/3", "2/3", 0.162], ["Si", "1a", 0, 0, 0], ["As", "1d", "1/3", "2/3", 0.5], ["N", "2i", "2/3", "1/3", 0.2547]], "relaxed_in": "r²SCAN", "starting_structure": "a calculated one from the Open Quantum Materials Database"}, "ground_state": {"method": "r²SCAN", "program": "dft", "energy_above_hull_meV_per_atom": 95, "magnetic_order": "none"}, "notes_on_the_results": {"notes": ["The free electrons' plasma energy is 4.04 eV (4.5 across c and 2.9 along c). The plasmon is given for light polarised across c, where the crystal conducts best. That polarisation's ε₁ first rises through zero at 1.00 eV, but with an ε₂ of 34 that is too damped to count as a plasmon. The lowest zero that is sharp, or has little loss, is the plasmon at 16.53 eV.", "For light polarised across c, the ε₂ of the transitions between bands is already over 1 at 0.3 eV, the lowest energy that is looked at, so no onset is given. A clear window, in which it stays under 1 just above the plasmon, is looked for only where the plasmon lies under 5 eV.", "At 633 nm, by axis, ε is 3.8 + 27i across c and −3.2 + 31i along c. Depending on the polarisation, it reflects 57% across c and 62% along c, a contrast of 6 points by the unrounded values.", "The absorption of a small sphere of it in water has no strong, clear peak between 0.5 and 5 eV, but rises to 45 μm² per μm³ by 5 eV. The sphere's plasmon needs ε₁ near −3.5 and a small ε₂.", "From 5.15 eV to 6.36 eV, ε₁ is negative for one polarisation and positive for another, and that is the widest of several such stretches. But to count as hyperbolic it has to be larger in size than ε₂ in both, and no such range is 0.05 eV wide. Within that stretch it comes nearest at 5.64 eV, where ε is −1.9 + 8.4i across c and 2.4 + 7.7i along c."]}, "run_times": {"this_property": ["r²SCAN single point with independent-particle optics (8 atoms, 784 k-points, 93 bands, k·p interpolation between the k-points): 58 s on 4 vCPUs (AMD EPYC)."]}}